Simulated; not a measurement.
{"formula": "Y2IrCuGa4", "space_group": "Amm2", "property": "relaxed structure and formation energy", "method": {"name": "r²SCAN", "program": "dft", "known_error": "On alloys and other crystals with few anions or none in our tests, it missed measured formation enthalpies by 0.05 eV per atom and volumes by 1.5% on average. Its competing phases and elements may have used any of our builds. Put on one zero, their energies agreed within 0.13 meV per atom in nine of ten, but about one magnetic run in fifty ended in another state."}, "notes": ["A learned potential took the relaxation's first steps, and DFT finished it. No distortion of lower symmetry was looked for, except any that an order of spins or orbitals brings, so the crystal may be unstable against one.", "The values with spin–orbit coupling rest on a further run, with no atom moved. All the others leave it out.", "The hull is built from a list of measured and predicted phases of these elements, in the same method. Most of those were relaxed by a learned potential and then loosely by DFT, which in a few left the potential's cell as it was.", "In our tests the cohesive energies of 22 transition metals missed by 0.4 eV per atom on average, and a compound carries its elements' errors in proportion.", "The states at the Fermi level are averaged over about 0.1 eV.", "A label such as Y1 counts that element's sites, in the structure's order.", "The formation energy is relative to hcp Y (ferromagnetic in r²SCAN, unlike the real metal; the moments lower that metal by about 40 meV per Y atom), fcc Ir, fcc Cu and α-Ga.", "Our list of phases has no other structure of this formula, so none was compared."], "structure": {"cell": {"a": 6.662, "b": 4.224, "c": 10.175}, "sites": [["Y", "2a", 0, 0, 0], ["Y", "2b", 0.5, 0, 0.1577], ["Ir", "2a", 0, 0, 0.2855], ["Cu", "2b", 0.5, 0, 0.8718], ["Ga", "4c", 0.1989, 0, 0.7165], ["Ga", "4c", 0.3085, 0, 0.4432]], "relaxed_in": "r²SCAN", "before_relaxation": {"source": "a calculated one from the Open Quantum Materials Database", "space_group": "Amm2", "cell": {"a": 6.726, "b": 4.244, "c": 10.224}, "sites": [["Y", "2a", 0, 0, 0], ["Y", "2b", 0.5, 0, 0.1545], ["Ir", "2a", 0, 0, 0.2852], ["Cu", "2b", 0.5, 0, 0.8691], ["Ga", "4c", 0.199, 0, 0.7144], ["Ga", "4c", 0.3071, 0, 0.4421]]}}, "values": {"formation_energy_eV_per_atom": -0.72, "energy_above_hull_meV_per_atom": 4, "cohesive_energy_eV_per_atom": 4.55, "band_gap_eV": 0.0, "states_at_fermi_level_per_eV_per_atom": 0.35, "unenhanced_sommerfeld_coefficient_mJ_per_K2_per_mol_of_atoms": 0.82, "density_g_per_cm3": 8.26, "volume_Å3_per_atom": 17.89, "magnetic_order": "none", "formation_energy_with_spin_orbit_eV_per_atom": -0.717, "band_gap_with_spin_orbit_eV": 0.0, "states_at_fermi_level_with_spin_orbit_per_eV_per_atom": 0.35, "dimensions_of_bonding": 3, "is_polar": true, "nearest_neighbours_Å": {"Cu–Ga": 2.55, "Ga–Ga": 2.55, "Ir–Ga": 2.59, "Y–Cu": 2.91, "Y–Ir": 2.91}, "neighbours": {"Y1": "3 Ir (1 at 2.91 and 2 at 3.04 Å), 10 Ga (4 at 3.00, 2 at 3.17 and 4 at 3.33 Å), 2 Cu at 3.58 Å and 2 Y at 3.70 Å", "Y2": "3 Cu (1 at 2.91 and 2 at 3.03 Å), 10 Ga (4 at 2.97, 2 at 3.17 and 4 at 3.29 Å), 2 Ir at 3.58 Å and 2 Y at 3.70 Å", "Ir": "6 Ga (4 at 2.59 and 2 at 2.61 Å) and 3 Y (1 at 2.91 and 2 at 3.04 Å)", "Cu": "6 Ga (2 at 2.55 and 4 at 2.57 Å) and 3 Y (1 at 2.91 and 2 at 3.03 Å)", "Ga1": "1 Cu at 2.55 Å, 2 Ir at 2.59 Å, 4 Ga (1 at 2.65, 1 at 2.88 and 2 at 3.21 Å) and 5 Y (2 at 2.97, 1 at 3.17 and 2 at 3.33 Å)", "Ga2": "4 Ga (1 at 2.55, 1 at 2.88 and 2 at 3.21 Å), 2 Cu at 2.57 Å, 1 Ir at 2.61 Å and 5 Y (2 at 3.00, 1 at 3.17 and 2 at 3.29 Å)"}, "lowest_mixture_of_other_formulas": [{"formula": "Y3IrGa5", "space_group": "P-62m", "share_of_atoms": 0.409, "formation_energy_eV_per_atom": -0.837, "structure_is_by_analogy": true}, {"formula": "Y2Ir3Ga5", "space_group": "Ibam", "share_of_atoms": 0.265, "formation_energy_eV_per_atom": -0.843, "structure_is_from": "Alexandria"}, {"formula": "Y2Cu3Ga5", "space_group": "Ibam", "share_of_atoms": 0.189, "formation_energy_eV_per_atom": -0.536, "structure_is_from": "Alexandria"}, {"formula": "YCu3Ga2", "space_group": "Cmmm", "share_of_atoms": 0.136, "formation_energy_eV_per_atom": -0.417, "structure_is_by_analogy": true}], "energy_above_that_mixture_meV_per_atom": 4}, "notes_on_the_results": {"notes": ["The relaxed crystal is itself among the listed phases, one from OQMD.", "No lower state came from starting with parallel or opposed spins."]}, "run_times": {"relaxation_and_ground_state": ["The learned potential PET-MAD, first guess at the structure, which DFT may not use (8 atoms): 17 s on 4 vCPUs (AMD EPYC).", "r²SCAN single point, 8 runs (8 atoms): from 12 s (240 k-points, light settings) to 28 s (600 k-points) on 4 vCPUs, summing to 2.7 min.", "r²SCAN single point, 4 runs (16 atoms, spin-polarised, light settings): from 16 s (120 k-points) to 24 s (144 k-points) on 16 vCPUs (AMD EPYC), summing to 80 s.", "r²SCAN relaxation (8 atoms, 300 k-points, 6 steps): 12 s on 16 vCPUs (AMD EPYC).", "r²SCAN single point with band energies (8 atoms, 288 k-points, bands at 261 k-points): 15 s on 16 vCPUs (AMD EPYC).", "r²SCAN single point with density of states (8 atoms, 144 k-points, 1,152-point k-mesh for the density of states): 33 s on 4 vCPUs (AMD EPYC).", "r²SCAN+SOC single point with density of states (8 atoms, 144 k-points, 1,152-point k-mesh for the density of states): 31 s on 16 vCPUs (AMD EPYC).", "Together these used 51 vCPU-minutes."]}}